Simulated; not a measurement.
{"formula": "Cs2PbCl2F2", "space_group": "I4/mmm", "property": "spin–orbit splittings at the band edges", "method": {"name": "r²SCAN with spin–orbit coupling", "program": "dft", "known_error": "In our tests on 11 semiconductors with no atom heavier than tellurium, r²SCAN's split-off energies were typically 5% under the measured ones (in Carrier and Wei, arXiv:cond-mat/0403409), while its gaps are usually too narrow, and its spin splittings have had only one test against measurement (Sakano et al., arXiv:1205.3005)."}, "notes": ["The bands, and so the gap, were made self-consistent with spin–orbit coupling, with no atom moved.", "The crystal has an inversion, which with time reversal keeps every level twofold, so no band's spins are split.", "Coordinates of k are in the reciprocal axes of the conventional cell.", "The remaining notes are on the crystal's structure and ground state.", "Without spin–orbit coupling, the gap in r²SCAN+rVV10 of a halide of Tl or Pb is typically about 10% too narrow.", "With spin–orbit coupling a gap in r²SCAN+rVV10 is usually too narrow, so it needn't be nearer the real one than the gap without."], "values": {"r²SCAN_gap_without_the_coupling_eV": 3.74, "r²SCAN_gap_with_the_coupling_eV": 2.89, "valence_top_at": "zone-boundary point k = (0.5, 0.5, 0)", "conduction_bottom_at": "zone-boundary point k = (0.5, 0.5, 0)", "valence_spin_splitting_meV": 0, "valence_spin_splitting_coefficient_α_eV_Å": 0, "conduction_spin_splitting_meV": 0, "conduction_spin_splitting_coefficient_α_eV_Å": 0}, "structure": {"cell": {"a": 4.868, "c": 17.085}, "sites": [["Cs", "4e", 0, 0, 0.3695], ["Pb", "2a", 0, 0, 0], ["Cl", "4e", 0, 0, 0.1689], ["F", "4c", 0, 0.5, 0]], "relaxed_in": "r²SCAN+rVV10", "starting_structure": "a calculated one, made by putting other elements into a structure from the Materials Project or the Crystallography Open Database and relaxing it with the learned potential PET-OMat"}, "ground_state": {"method": "r²SCAN+rVV10", "program": "dft", "energy_above_hull_meV_per_atom": 29, "magnetic_order": "none"}, "notes_on_the_results": {"notes": ["Without the coupling, the conduction edge at the zone-boundary point k = (0.5, 0.5, 0) has three levels within 961 meV. With it, the second pair of levels there lies 1.32 eV higher than the first, and the third 1.98 eV higher. The closest fit to one threefold level has a split-off energy of 1.51 eV. That doesn't count as a value, since levels so far apart may be unrelated, and fit by chance.", "Without the coupling, the valence edge isn't a threefold level that lies clear of the other bands, so it gets no split-off energy."]}, "run_times": {"this_property": ["r²SCAN single point, 2 runs (7 atoms): 7 s (75 k-points) and 11 s (243 k-points) on 4 vCPUs (Intel Xeon).", "r²SCAN single point with band energies, 2 runs (7 atoms, 75 k-points): 8 s (bands at 15 k-points) and 10 s (bands at 51 k-points) on 4 vCPUs (Intel Xeon).", "r²SCAN+SOC single point with band energies (7 atoms, 75 k-points, with a search for the band edges over many further k-points): 12 s on 16 vCPUs (Intel Xeon).", "Together these used 5.6 vCPU-minutes."]}}